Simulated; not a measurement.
{"formula": "In", "space_group": "I4_1/acd", "property": "plasma frequency and Fermi velocity", "method": {"name": "r²SCAN", "program": "The DFT code and BoltzTraP2 26.3.1", "known_error": "In our tests on 28 metals, its plasma frequencies missed the measured ones by 13% in the median and were mostly too high, most of all in the magnets Fe and FeSn, at 1.7 and 2.6 times the measured."}, "notes": ["The sums over the Fermi surface are at 300 K, without spin–orbit coupling. The plasma frequency is Drude's, unscreened. All electrons are taken to have one mean free path λ, which isn't calculated. Correlations that make electrons heavier are left out."], "caution": "Some of these results are doubtful; see the notes after them.", "structure": {"origin_choice": 2, "cell": {"a": 6.101, "c": 11.726}, "sites": [["In", "16f", 0.1849, 0.4349, 0.125]], "relaxed_in": "r²SCAN", "starting_structure": "a calculated one from the Alexandria database"}, "values": {"plasma_frequency_eV": 7.55, "rms_fermi_velocity_1e5_m_per_s": 11.7, "resistivity_times_mean_free_path_1e-16_ohm_m2": 10.7, "lowest_plasma_frequency_eV": 7.51, "highest_plasma_frequency_eV": 7.64, "resistivity_times_mean_free_path_along_best_axis_1e-16_ohm_m2": 10.5, "resistivity_times_mean_free_path_along_worst_axis_1e-16_ohm_m2": 11.1}, "measured": ["Measured on In (I4/mmm): plasma energy 10.9 eV (unrestricted Drude plus two-Lorentz fit)."], "ground_state": {"method": "r²SCAN", "program": "dft", "energy_above_hull_meV_per_atom": 27, "magnetic_order": "none"}, "notes_on_the_results": {"notes": ["The plasma frequency is 7.51 eV in the ab plane and 7.64 along c, with a root mean square of 7.55. On their own k-mesh, these sums have 0.43 states per eV and atom at the Fermi level.", "The resistivity times λ is 10.5 × 10⁻¹⁶ Ω m² in the ab plane and 11.1 along c, with a harmonic mean of 10.7.", "A check of the slopes at some points suggests that the interpolation makes the plasma frequency about 4% too low.", "The remaining notes are on the crystal's structure and ground state.", "Another structure of this formula, a measured one (COD 2100456) in space group I4/mmm, lies 27 meV per atom below the crystal."]}, "run_times": {"this_property": ["r²SCAN single point with band energies, 2 runs (8 atoms, 200 k-points): 14 s (bands at 46 k-points) and 20 s (bands at 100 k-points) on 4 vCPUs (Intel Xeon).", "r²SCAN single point with band energies, 17 runs (8 atoms, 200 k-points): from 10 s (bands at 320 k-points) to 66 s (bands at 2,321 k-points) on 16 vCPUs, summing to 8.2 min.", "BoltzTraP2, band interpolation and Boltzmann transport, 5 runs (8 atoms, 7 bands): from 11 s (288 irreducible k-points) to 36 s (1,590 irreducible k-points) on 4 vCPUs (AMD EPYC), summing to 85 s.", "BoltzTraP2, band interpolation and Boltzmann transport, 2 runs (8 atoms, 7 bands): 1.7 min (4,641 irreducible k-points) and 14 min (13,022 irreducible k-points) on 32 vCPUs.", "Together these used 11 vCPU-hours."]}}